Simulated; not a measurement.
{"formula": "CaO", "space_group": "Fm-3m", "property": "the optical frequencies, with the atoms that move in each", "method": {"name": "lattice dynamics at Γ, starting from the crystal as relaxed in rVV10", "program": "VASP 6.6.1", "run_in": "rVV10", "as_run": ["VASP calculated the vibrations at Γ from displacements in rVV10, for the relaxed crystal."], "in_general": "The harmonic frequencies at the zone centre of the primitive cell are calculated in the ground state's own method and magnetic order, for a metal or an insulator. They leave out the longitudinal shift, anharmonicity and the rest of the zone, so they can't show that a crystal is stable. Against 15 or more crystals' measurements, r²SCAN's and HSE06's highest frequency was typically 2 or 3% off, more if soft. Our DFT code gives the force constants, or VASP the forces on displaced atoms, from which our own scripts take them. The scripts impose the crystal's symmetry and the acoustic sum rule, and find the modes."}, "notes": ["VASP calculated the vibrations at Γ from displacements in rVV10, for the relaxed crystal."], "structure": {"cell": {"a": 4.822}, "sites": [["Ca", "4a", 0, 0, 0], ["O", "4b", 0.5, 0.5, 0.5]], "relaxed_in": "rVV10", "starting_structure": "a measured one from the Crystallography Open Database"}, "values": {"lowest_optical_vibration_at_Γ_in_cm⁻¹": 276, "highest_vibration_at_Γ_without_the_longitudinal_shift_in_cm⁻¹": 276}, "notes_on_the_results": {"notes": ["Optical vibrations at Γ in cm⁻¹: 276 (×3). Its kinetic energy is 71% O and 29% Ca. In a polar crystal these are the transverse frequencies.", "Each element's frequency in cm⁻¹, if one of its atoms moved in every primitive cell, all in step, with the other atoms held, as a root mean square over sites and directions: Ca 147 and O 233. That leaves out the forces between an atom and its own copies, the nearest 3.4 Å away, so an atom that moved alone could be far faster. The root mean square of all the frequencies at Γ, with the three acoustic ones as zero, is 195 cm⁻¹."]}, "run_times": {"this_calculation": ["VASP, rVV10 forces in one displaced cell for Γ phonons, 2 runs (2 atoms, 7×7×7 k-mesh): 18 to 44 s each on 16 vCPUs (AMD EPYC)."]}}